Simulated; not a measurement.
{"formula": "CaPdSi", "space_group": "P2_1/c", "property": "dilute substitutional solute", "of": {"solute": "Co"}, "method": {"name": "r²SCAN supercell, relaxed in a fixed cell and corrected for its strain", "program": "dft", "known_error": "In pure non-magnetic metals, plain r²SCAN missed 22 measured heats of solution by 0.13 eV on average and up to 0.5, 32 changes of volume by 0.6 Å³ and up to 3.8, with transition metals' the worst, and 18 bindings with a vacancy by 0.07 eV and up to 0.2, and all three heats at saturation were 0.3 to 0.7 eV too high; no compound was checked."}, "notes": ["One atom of Co took the place of one of Pd or Si or Ca in a supercell of 48 atoms that repeats every 9.7 Å, and the atoms were relaxed in the fixed cell. Each of three unlike sites was calculated."], "caution": "Some of these results are doubtful; see the notes after them.", "values": {"replaces": "Pd", "heat_of_solution_from_its_element_eV": 0.22, "chemical_potential_of_the_replaced_atom_for_that_heat_from_its_element_eV": -1.19, "heat_of_solution_at_saturation_eV": 0.63, "change_of_volume_Å3_per_solute_atom": -0.4}, "structure": {"cell": {"a": 5.883, "b": 5.752, "c": 7.767, "beta": 116.54}, "sites": [["Ca", "4e", 0.2038, 0.1284, 0.3845], ["Pd", "4e", 0.3862, 0.6121, 0.3119], ["Si", "4e", 0.2184, 0.6191, 0.5464]], "relaxed_in": "r²SCAN", "starting_structure": "a calculated one from the Materials Project"}, "ground_state": {"method": "r²SCAN", "program": "dft", "energy_above_hull_meV_per_atom": 7, "magnetic_order": "none"}, "notes_on_the_results": {"notes": ["Its heat of solution on Pd is 0.22 eV, counted from ferromagnetic fcc Co (space group Fm-3m, lower in r²SCAN than its usual form). That is for the growth of the host that favours the solute most, with a chemical potential, counted from the element at 0 K, of −1.19 eV for Pd, in equilibrium with solid Ca₂PdSi₃ (structure by analogy), solid Ca₅Pd₆Si₆ (structure by analogy) and solid Ca₄Pd₄Si₃ from the Materials Project. The heat would be 1.20 eV on Si and 2.17 eV on Ca, in the growth that favours each. At saturation the heat on Pd is 0.63 eV, with chemical potentials, counted from the elements at 0 K, of −0.41 eV for Co and −1.19 eV for Pd, in equilibrium with solid Ca₂PdSi₃ (structure by analogy), solid Ca₅Pd₆Si₆ (structure by analogy), solid Ca₄Pd₄Si₃ from the Materials Project and solid CaCo₂Si₂ from the Materials Project. That heat depends on how stable solid Ca₂PdSi₃ and solid Ca₅Pd₆Si₆ really are, for which only a predicted structure was used. The higher the heat at saturation, the less dissolves. r²SCAN puts the magnetic metal Co too low in energy beside many of its compounds, so a heat that is counted from it may be some tenths of an eV too high, above all where the solute loses its moment.", "With the Co on Pd, relaxing moves the nearest atoms: 3 Si by 0.12 to 0.32 Å inwards. The Co ends 0.13 Å off the site, and as nearest neighbours has 3 Si at 2.22 to 2.27 Å. By the cell's stress and the host's bulk modulus, each atom of Co would shrink the crystal by 0.4 Å³, or 2% of a mean atom's volume. The Co has next to no moment.", "On Si the Co would change the volume by −0.6 Å³, has a moment of 1.89 μB, and has 1 Si at 2.52 Å, 3 Pd at 2.55 to 2.61 Å and 2 Ca at 2.96 Å. On Ca it would change the volume by −11.1 Å³, ends 0.81 Å off the site, has a moment of 1.82 μB, and has 3 Si at 2.37 to 2.57 Å and 1 Pd at 2.80 Å.", "No site between the atoms was calculated. Each cell was relaxed again after the Co had been pushed 0.3 Å off its place, so that no symmetry could hold it. That lowered the cell's energy by 0.03 eV for the lone Co on Si, and the results above are for that form. A lower form may still have been missed. Zero-point motion and the entropy of vibrations are left out.", "The remaining notes are on the crystal's structure and ground state.", "Learned potentials relaxed some other structures of this formula and put them higher, and DFT didn't calculate them, so one may still be lower."]}, "run_times": {"this_property": ["Choice of a supercell: 4 s on 16 vCPUs (AMD EPYC).", "r²SCAN single point, 11 runs: from 15 s (12 atoms, 576 k-points) to 9.2 min (48 atoms, 144 k-points, spin-polarised) on 16 vCPUs, summing to 35 min.", "r²SCAN relaxation in a fixed cell, 14 runs (48 atoms, 18 k-points): from 30 s (5 steps) to 5.7 min (spin-polarised, 9 steps) on 16 vCPUs, summing to 28 min.", "Together these used 17 vCPU-hours.", "Its runs, timed or not, include those on the perfect crystal, but not any shared ones behind its elements' energies and its competing phases."]}}